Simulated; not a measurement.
{"formula": "Hg2CdTe3", "space_group": "Cc", "property": "Bader charges", "method": {"name": "r²SCAN+rVV10, with Bader's analysis of the density", "program": "our DFT code", "known_error": "In our tests on over 100 crystals, our DFT code's and VASP's mean charges of an element differed by 0.01 e in the median, and by about 0.3 e at most, in perchlorates, where our DFT code's match a calculation with all the electrons."}, "notes": ["Sites are numbered by element in the order of the structure's list, and are given only where an element's atoms differ by 0.05 e or more.", "A Bader charge is not an oxidation state: in a salt it's usually smaller, and in an alloy it also counts how the atoms share the space.", "Our own script averages the atoms' charges, and gives any maximum of the density on a bond between two like atoms of a non-metal or metalloid to those atoms.", "The values leave out spin–orbit coupling."], "caution": "The crystal's structure or ground state is in some doubt; see the notes after the results.", "values": {"mean_charges_e": {"Hg": 0.18, "Cd": 0.59, "Te": -0.31}, "charges_of_unlike_sites_e": {"Te1": -0.28, "Te2": -0.39, "Te3": -0.28}, "mean_basin_volumes_Å3": {"Hg": 29.9, "Cd": 24.8, "Te": 41.2}}, "structure": {"cell": {"a": 7.987, "b": 13.836, "c": 7.992, "beta": 109.48}, "sites": [["Hg", "4a", 0, 0.0832, 0], ["Hg", "4a", 0.0005, 0.25, 0.5005], ["Cd", "4a", -0.0003, 0.4166, 0.9997], ["Te", "4a", 0.3745, 0.4165, 0.1249], ["Te", "4a", 0.3755, 0.0829, 0.1256], ["Te", "4a", 0.3757, 0.2498, 0.6253]], "relaxed_in": "r²SCAN+rVV10", "starting_structure": "a calculated one from the Alexandria database"}, "ground_state": {"method": "r²SCAN+rVV10", "program": "our DFT code", "energy_above_hull_meV_per_atom": 4, "magnetic_order": "none"}, "notes_on_the_results": {"notes": ["The remaining notes are on the crystal's structure and ground state.", "In r²SCAN+rVV10, a gap as narrow as this crystal's is often half the real one, or less."]}, "run_times": {"this_property": ["Our DFT code, r²SCAN+rVV10 single point with Bader charges (12 atoms, 240 k-points): 41 s on 16 vCPUs (AMD EPYC)."]}}